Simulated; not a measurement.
{"formula": "LaHfPd6", "space_group": "P4/mmm", "property": "Bader charges", "method": {"name": "r²SCAN, with Bader's analysis of the density", "program": "our DFT code", "known_error": "In our tests on over 100 crystals, our DFT code's and VASP's mean charges of an element differed by 0.01 e in the median, and by about 0.3 e at most, in perchlorates, where our DFT code's match a calculation with all the electrons."}, "notes": ["A Bader charge is not an oxidation state: in a salt it's usually smaller, and in an alloy it also counts how the atoms share the space.", "Our own script averages the atoms' charges, and gives any maximum of the density on a bond between two like atoms of a non-metal or metalloid to those atoms.", "Electrons between the atoms, as in an electride, count as an atom's unless the density has a maximum there.", "The values leave out spin–orbit coupling."], "structure": {"cell": {"a": 4.094, "c": 8.175}, "sites": [["La", "1a", 0, 0, 0], ["Hf", "1b", 0, 0, 0.5], ["Pd", "1c", 0.5, 0.5, 0], ["Pd", "1d", 0.5, 0.5, 0.5], ["Pd", "4i", 0, 0.5, 0.2681]], "relaxed_in": "r²SCAN", "starting_structure": "a calculated one from the Alexandria database"}, "values": {"mean_charges_e": {"La": 1.45, "Hf": 1.84, "Pd": -0.55}, "mean_basin_volumes_Å3": {"La": 17.9, "Hf": 12.6, "Pd": 17.7}}, "ground_state": {"method": "r²SCAN", "program": "our DFT code", "energy_above_hull_meV_per_atom": 5, "magnetic_order": "none"}, "run_times": {"this_property": ["Our DFT code, r²SCAN single point with Bader charges (8 atoms, 648 k-points): 23 s on 4 vCPUs (AMD EPYC)."]}}